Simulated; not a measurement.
{"material": "amorphous P₀.₆Ti₀.₄O₂.₃ on GaN", "family": "amorphous insulators on GaN and silicon carbide", "design": {"channel": "GaN", "host": "P", "guest": "Ti", "share": 0.4, "nitrogen": 0}, "what": "one periodic stack of amorphous P₀.₆Ti₀.₄O₂.₃ and GaN(0001), with two interfaces", "formula": "Ga120Ti13H18N120O85P20", "method": "Quenched from the melt with the learned potential PET-MAD, and partly relaxed in r²SCAN with the channel's inner planes held. The barriers use this stack's line-up, HSE06 edges for the channel, and dielectric-dependent PBE0 edges for the vibrating glass. The channel is two mirrored halves, whose backs are capped with hydrogen and face each other across a gap.", "check_against_measurements": {"summary": "Barriers for holes were compared with 18 photoemission values from three groups, mostly of simple oxides on GaN. A change of insulator within one group's values was 0.63 eV off, against 1.03 eV for predicting no change, but among the metal oxides alone it was hardly better than predicting no change. Barriers for electrons failed the same check (1.6 eV off, no better than no change), and oxynitrides, the interface's own dipole and the other properties are unchecked.", "properties": {"barrier for holes": {"bar": "missed, with an error in a change of 0.63 eV, where 0.5 was allowed and predicting no change gives 1.03", "least_change_taken_as_resolved": "0.65 eV"}}, "failed": {"barrier for electrons": "an error in a change of 1.63 eV, against a bar of 0.50 and 1.60 for predicting no change"}}, "known_limit": "Against 12 measured cases on GaN and SiC, ten of this method's conduction edges were within about 0.8 eV, as often high as low. MgO's was about 3 eV too low, and that of an oxide of Al and Ti 1.5 eV too high. So a change in the barrier for electrons between insulators was no better than predicting none.", "caveats": ["By our own rule, a cell is partly crystallised if its cations' strongest Bragg peak is over half a perfect crystal's. Glassy ones have 0.15 to 0.4 of it, and some lie between.", "The hybrid's gaps of these glasses can miss those of real films by about 2 eV either way. Silica's is 9.9 eV against a measured 8.9 (Afanas'ev and Stesmans, 2000), and MgO's barriers on GaN are 2.3 eV for holes and 0.1 for electrons, against a measured 1.2 and 2.8 (Supardan and colleagues, 2019)."], "quench_ps": 13.8, "partly_crystallised": false, "strongest_bragg_peak_of_the_cations": 0.223, "barriers_ev": {"electrons": 1.574, "holes": 1.576}, "r2scan_gap_at_one_k_point_ev": 2.038, "largest_force_left_ev_angstrom": 0.073, "structure_from_learned_potential": {"lattice_angstrom": [[9.567, 5.524, 0.0], [-9.567, 5.524, 0.0], [0.0, 0.0, 47.375]], "sites_fractional": [["Ga", 0.0001, 0.4993, 0.5896], ["Ga", 0.1704, 0.8306, 0.5921], ["Ga", 0.9994, 0.0028, 0.5922], ["Ga", 0.1672, 0.3321, 0.5914], ["Ga", 0.3339, 0.6651, 0.5901], ["Ga", 0.3381, 0.169, 0.5946], ["Ga", 0.5017, 0.4972, 0.5931], ["Ga", 0.6674, 0.8352, 0.5932], ["Ga", 0.5096, 0.0085, 0.5945], ["Ga", 0.6725, 0.3377, 0.5901], ["Ga", 0.8383, 0.6704, 0.5914], ["Ga", 0.8362, 0.1702, 0.5918], ["N", 0.1672, 0.6662, 0.5778], ["N", 0.3344, 0.9988, 0.58], ["N", 0.1671, 0.1651, 0.579], ["N", 0.3359, 0.4986, 0.579], ["N", 0.5003, 0.8333, 0.5788], ["N", 0.5019, 0.3323, 0.5786], ["N", 0.6674, 0.6651, 0.5793], ["N", 0.8326, 0.0013, 0.5789], ["N", 0.6714, 0.1702, 0.5781], ["N", 0.8362, 0.5039, 0.5775], ["N", 0.0067, 0.8394, 0.5789], ["N", 0.002, 0.3334, 0.5768], ["Ga", 0.1668, 0.667, 0.5368], ["Ga", 0.3339, 0.0004, 0.5384], ["Ga", 0.1668, 0.1661, 0.5379], ["Ga", 0.3338, 0.4994, 0.5376], ["Ga", 0.5008, 0.8342, 0.5378], ["Ga", 0.4994, 0.3328, 0.5377], ["Ga", 0.6663, 0.6661, 0.5379], ["Ga", 0.8331, 0.0002, 0.5377], ["Ga", 0.6671, 0.1664, 0.5373], ["Ga", 0.8334, 0.5004, 0.5368], ["Ga", 0.0014, 0.8347, 0.5375], ["Ga", 0.0001, 0.3327, 0.5367], ["N", 0.0, 0.5, 0.5239], ["N", 0.1667, 0.8333, 0.5239], ["N", 0.0, 0.0, 0.5239], ["N", 0.1667, 0.3333, 0.5239], ["N", 0.3333, 0.6667, 0.5239], ["N", 0.3333, 0.1667, 0.5239], ["N", 0.5, 0.5, 0.5239], ["N", 0.6667, 0.8333, 0.5239], ["N", 0.5, 0.0, 0.5239], ["N", 0.6667, 0.3333, 0.5239], ["N", 0.8333, 0.6667, 0.5239], ["N", 0.8333, 0.1667, 0.5239], ["Ga", 0.0, 0.5, 0.4826], ["Ga", 0.1667, 0.8333, 0.4826], ["Ga", 0.0, 0.0, 0.4826], ["Ga", 0.1667, 0.3333, 0.4826], ["Ga", 0.3333, 0.6667, 0.4826], ["Ga", 0.3333, 0.1667, 0.4826], ["Ga", 0.5, 0.5, 0.4826], ["Ga", 0.6667, 0.8333, 0.4826], ["Ga", 0.5, 0.0, 0.4826], ["Ga", 0.6667, 0.3333, 0.4826], ["Ga", 0.8333, 0.6667, 0.4826], ["Ga", 0.8333, 0.1667, 0.4826], ["N", 0.1667, 0.6667, 0.4691], ["N", 0.3333, 1.0, 0.4691], ["N", 0.1667, 0.1667, 0.4691], ["N", 0.3333, 0.5, 0.4691], ["N", 0.5, 0.8333, 0.4691], ["N", 0.5, 0.3333, 0.4691], ["N", 0.6667, 0.6667, 0.4691], ["N", 0.8333, 1.0, 0.4691], ["N", 0.6667, 0.1667, 0.4691], ["N", 0.8333, 0.5, 0.4691], ["N", 0.0, 0.8333, 0.4691], ["N", 1.0, 0.3333, 0.4691], ["Ga", 0.1667, 0.6667, 0.4278], ["Ga", 0.3333, 1.0, 0.4278], ["Ga", 0.1667, 0.1667, 0.4278], ["Ga", 0.3333, 0.5, 0.4278], ["Ga", 0.5, 0.8333, 0.4278], ["Ga", 0.5, 0.3333, 0.4278], ["Ga", 0.6667, 0.6667, 0.4278], ["Ga", 0.8333, 1.0, 0.4278], ["Ga", 0.6667, 0.1667, 0.4278], ["Ga", 0.8333, 0.5, 0.4278], ["Ga", 0.0, 0.8333, 0.4278], ["Ga", 1.0, 0.3333, 0.4278], ["N", 0.0, 0.5, 0.4143], ["N", 0.1667, 0.8333, 0.4143], ["N", 0.0, 0.0, 0.4143], ["N", 0.1667, 0.3333, 0.4143], ["N", 0.3333, 0.6667, 0.4143], ["N", 0.3333, 0.1667, 0.4143], ["N", 0.5, 0.5, 0.4143], ["N", 0.6667, 0.8333, 0.4143], ["N", 0.5, 0.0, 0.4143], ["N", 0.6667, 0.3333, 0.4143], ["N", 0.8333, 0.6667, 0.4143], ["N", 0.8333, 0.1667, 0.4143], ["Ga", 0.0, 0.5, 0.373], ["Ga", 0.1667, 0.8333, 0.373], ["Ga", 0.0, 0.0, 0.373], ["Ga", 0.1667, 0.3333, 0.373], ["Ga", 0.3333, 0.6667, 0.373], ["Ga", 0.3333, 0.1667, 0.373], ["Ga", 0.5, 0.5, 0.373], ["Ga", 0.6667, 0.8333, 0.373], ["Ga", 0.5, 0.0, 0.373], ["Ga", 0.6667, 0.3333, 0.373], ["Ga", 0.8333, 0.6667, 0.373], ["Ga", 0.8333, 0.1667, 0.373], ["N", 0.1667, 0.6667, 0.3594], ["N", 0.3333, 1.0, 0.3594], ["N", 0.1667, 0.1667, 0.3594], ["N", 0.3333, 0.5, 0.3594], ["N", 0.5, 0.8333, 0.3594], ["N", 0.5, 0.3333, 0.3594], ["N", 0.6667, 0.6667, 0.3594], ["N", 0.8333, 1.0, 0.3594], ["N", 0.6667, 0.1667, 0.3594], ["N", 0.8333, 0.5, 0.3594], ["N", 0.0, 0.8333, 0.3594], ["N", 1.0, 0.3333, 0.3594], ["H", 0.3333, 1.0, 0.3379], ["H", 0.1667, 0.1667, 0.3379], ["H", 0.3333, 0.5, 0.3379], ["H", 0.5, 0.8333, 0.3379], ["H", 0.6667, 0.6667, 0.3379], ["H", 0.6667, 0.1667, 0.3379], ["H", 0.8333, 0.5, 0.3379], ["H", 0.0, 0.8333, 0.3379], ["H", 1.0, 0.3333, 0.3379], ["Ga", 0.9958, 0.499, 0.0024], ["Ga", 0.165, 0.8336, 0.0007], ["Ga", 0.9996, 0.0046, 0.0012], ["Ga", 0.1647, 0.3353, 0.0027], ["Ga", 0.3313, 0.6677, 0.0008], ["Ga", 0.335, 0.1702, 0.0001], ["Ga", 0.4946, 0.503, 0.9978], ["Ga", 0.6725, 0.8337, 1.0], ["Ga", 0.4968, 0.9979, 0.9999], ["Ga", 0.6672, 0.3382, 0.0004], ["Ga", 0.8299, 0.6637, 0.9992], ["Ga", 0.834, 0.169, 0.0025], ["N", 0.1646, 0.6673, 0.0142], ["N", 0.3327, 0.0016, 0.0136], ["N", 0.17, 0.1692, 0.0145], ["N", 0.331, 0.5027, 0.0138], ["N", 0.5036, 0.8339, 0.0127], ["N", 0.5001, 0.3394, 0.0128], ["N", 0.6633, 0.6626, 0.0131], ["N", 0.8325, 0.001, 0.015], ["N", 0.6626, 0.1661, 0.0123], ["N", 0.8309, 0.5012, 0.0156], ["N", 0.9977, 0.8346, 0.012], ["N", 0.9983, 0.335, 0.0158], ["Ga", 0.1664, 0.6665, 0.0552], ["Ga", 0.3334, 0.0006, 0.0548], ["Ga", 0.1676, 0.1669, 0.0553], ["Ga", 0.3338, 0.5006, 0.0549], ["Ga", 0.5012, 0.8336, 0.0545], ["Ga", 0.5003, 0.335, 0.0543], ["Ga", 0.6661, 0.6653, 0.0543], ["Ga", 0.8331, 0.9996, 0.0555], ["Ga", 0.6659, 0.1668, 0.0546], ["Ga", 0.8329, 0.5003, 0.0556], ["Ga", 0.9992, 0.8329, 0.0543], ["Ga", 0.9999, 0.3338, 0.056], ["N", 0.0, 0.5, 0.0683], ["N", 0.1667, 0.8333, 0.0683], ["N", 0.0, 0.0, 0.0683], ["N", 0.1667, 0.3333, 0.0683], ["N", 0.3333, 0.6667, 0.0683], ["N", 0.3333, 0.1667, 0.0683], ["N", 0.5, 0.5, 0.0683], ["N", 0.6667, 0.8333, 0.0683], ["N", 0.5, 0.0, 0.0683], ["N", 0.6667, 0.3333, 0.0683], ["N", 0.8333, 0.6667, 0.0683], ["N", 0.8333, 0.1667, 0.0683], ["Ga", 0.0, 0.5, 0.1096], ["Ga", 0.1667, 0.8333, 0.1096], ["Ga", 0.0, 0.0, 0.1096], ["Ga", 0.1667, 0.3333, 0.1096], ["Ga", 0.3333, 0.6667, 0.1096], ["Ga", 0.3333, 0.1667, 0.1096], ["Ga", 0.5, 0.5, 0.1096], ["Ga", 0.6667, 0.8333, 0.1096], ["Ga", 0.5, 0.0, 0.1096], ["Ga", 0.6667, 0.3333, 0.1096], ["Ga", 0.8333, 0.6667, 0.1096], ["Ga", 0.8333, 0.1667, 0.1096], ["N", 0.1667, 0.6667, 0.1232], ["N", 0.3333, 1.0, 0.1232], ["N", 0.1667, 0.1667, 0.1232], ["N", 0.3333, 0.5, 0.1232], ["N", 0.5, 0.8333, 0.1232], ["N", 0.5, 0.3333, 0.1232], ["N", 0.6667, 0.6667, 0.1232], ["N", 0.8333, 1.0, 0.1232], ["N", 0.6667, 0.1667, 0.1232], ["N", 0.8333, 0.5, 0.1232], ["N", 0.0, 0.8333, 0.1232], ["N", 1.0, 0.3333, 0.1232], ["Ga", 0.1667, 0.6667, 0.1645], ["Ga", 0.3333, 1.0, 0.1645], ["Ga", 0.1667, 0.1667, 0.1645], ["Ga", 0.3333, 0.5, 0.1645], ["Ga", 0.5, 0.8333, 0.1645], ["Ga", 0.5, 0.3333, 0.1645], ["Ga", 0.6667, 0.6667, 0.1645], ["Ga", 0.8333, 1.0, 0.1645], ["Ga", 0.6667, 0.1667, 0.1645], ["Ga", 0.8333, 0.5, 0.1645], ["Ga", 0.0, 0.8333, 0.1645], ["Ga", 1.0, 0.3333, 0.1645], ["N", 0.0, 0.5, 0.178], ["N", 0.1667, 0.8333, 0.178], ["N", 0.0, 0.0, 0.178], ["N", 0.1667, 0.3333, 0.178], ["N", 0.3333, 0.6667, 0.178], ["N", 0.3333, 0.1667, 0.178], ["N", 0.5, 0.5, 0.178], ["N", 0.6667, 0.8333, 0.178], ["N", 0.5, 0.0, 0.178], ["N", 0.6667, 0.3333, 0.178], ["N", 0.8333, 0.6667, 0.178], ["N", 0.8333, 0.1667, 0.178], ["Ga", 0.0, 0.5, 0.2193], ["Ga", 0.1667, 0.8333, 0.2193], ["Ga", 0.0, 0.0, 0.2193], ["Ga", 0.1667, 0.3333, 0.2193], ["Ga", 0.3333, 0.6667, 0.2193], ["Ga", 0.3333, 0.1667, 0.2193], ["Ga", 0.5, 0.5, 0.2193], ["Ga", 0.6667, 0.8333, 0.2193], ["Ga", 0.5, 0.0, 0.2193], ["Ga", 0.6667, 0.3333, 0.2193], ["Ga", 0.8333, 0.6667, 0.2193], ["Ga", 0.8333, 0.1667, 0.2193], ["N", 0.1667, 0.6667, 0.2328], ["N", 0.3333, 1.0, 0.2328], ["N", 0.1667, 0.1667, 0.2328], ["N", 0.3333, 0.5, 0.2328], ["N", 0.5, 0.8333, 0.2328], ["N", 0.5, 0.3333, 0.2328], ["N", 0.6667, 0.6667, 0.2328], ["N", 0.8333, 1.0, 0.2328], ["N", 0.6667, 0.1667, 0.2328], ["N", 0.8333, 0.5, 0.2328], ["N", 0.0, 0.8333, 0.2328], ["N", 1.0, 0.3333, 0.2328], ["H", 0.3333, 1.0, 0.2543], ["H", 0.1667, 0.1667, 0.2543], ["H", 0.3333, 0.5, 0.2543], ["H", 0.5, 0.8333, 0.2543], ["H", 0.6667, 0.6667, 0.2543], ["H", 0.6667, 0.1667, 0.2543], ["H", 0.8333, 0.5, 0.2543], ["H", 0.0, 0.8333, 0.2543], ["H", 1.0, 0.3333, 0.2543], ["O", 0.1951, 0.8029, 0.6335], ["Ti", 0.6164, 0.9892, 0.6611], ["O", 0.7506, 0.2001, 0.9058], ["O", 0.1204, 0.5659, 0.9177], ["O", 0.708, 0.505, 0.8281], ["O", 0.8693, 0.3067, 0.7638], ["O", 0.4731, 0.1411, 0.9194], ["O", 0.0081, 0.4818, 0.6283], ["O", 0.4936, 0.4742, 0.6319], ["O", 0.1608, 0.9326, 0.6767], ["O", 0.4751, 0.1185, 0.6256], ["O", 0.8697, 0.394, 0.7148], ["O", 0.524, 0.7667, 0.8421], ["P", 0.3216, 0.8282, 0.9508], ["O", 0.8603, 0.7314, 0.8555], ["Ti", 0.3456, 0.7339, 0.8267], ["O", 0.1033, 0.1774, 0.876], ["O", 0.332, 0.6737, 0.6293], ["P", 0.6784, 0.8456, 0.8335], ["O", 0.9454, 0.6115, 0.681], ["O", 0.3153, 0.8293, 0.918], ["O", 0.066, 0.3015, 0.8093], ["O", 0.9594, 0.4814, 0.9645], ["O", 0.7438, 0.8229, 0.9652], ["Ti", 0.5088, 0.9996, 0.7296], ["Ti", 0.1136, 0.8324, 0.8006], ["P", 0.2209, 0.9717, 0.7057], ["O", 0.9174, 0.7134, 0.8047], ["O", 0.875, 0.8179, 0.6698], ["O", 0.6969, 0.3628, 0.9618], ["O", 0.8924, 0.0448, 0.7693], ["P", 0.3938, 0.7887, 0.893], ["P", 0.1876, 0.7378, 0.7413], ["O", 0.4421, 0.7461, 0.7901], ["P", 0.0176, 0.7897, 0.8646], ["O", 0.2354, 0.1253, 0.919], ["O", 0.7834, 0.9363, 0.8538], ["Ti", 0.0009, 0.7604, 0.6582], ["O", 0.7161, 0.7998, 0.6294], ["P", 0.8356, 0.8995, 0.6489], ["O", 0.0517, 0.3777, 0.8758], ["Ti", 0.7787, 0.9675, 0.7336], ["O", 0.0221, 0.0616, 0.964], ["P", 0.3896, 0.2065, 0.93], ["O", 0.6473, 0.1956, 0.7329], ["O", 0.9133, 0.6873, 0.627], ["O", 0.6571, 0.9266, 0.9305], ["P", 0.2217, 0.4153, 0.8166], ["O", 0.1967, 0.8386, 0.9617], ["Ti", 0.9868, 0.2338, 0.7745], ["O", 0.1254, 0.2349, 0.7553], ["Ti", 0.0542, 0.0501, 0.9051], ["O", 0.865, 0.1691, 0.9642], ["O", 0.1921, 0.0746, 0.7215], ["Ti", 0.0298, 0.52, 0.6926], ["O", 0.8404, 0.6256, 0.9614], ["O", 0.302, 0.2232, 0.6297], ["O", 0.7076, 0.7326, 0.8183], ["O", 0.4204, 0.681, 0.9064], ["P", 0.2868, 0.7503, 0.6495], ["O", 0.3009, 0.7378, 0.8671], ["O", 0.376, 0.1968, 0.9624], ["O", 0.2126, 0.5518, 0.8204], ["Ti", 0.6076, 0.0679, 0.9168], ["P", 0.7272, 0.8382, 0.9329], ["O", 0.8545, 0.1614, 0.7241], ["P", 0.0045, 0.1858, 0.9537], ["O", 0.1391, 0.3484, 0.6296], ["O", 0.6397, 0.6857, 0.9214], ["O", 0.6496, 0.816, 0.7573], ["O", 0.138, 0.8287, 0.7237], ["P", 0.8071, 0.2664, 0.7335], ["O", 0.1205, 0.7183, 0.7699], ["O", 0.6188, 0.9823, 0.6247], ["O", 0.0119, 0.3662, 0.6721], ["O", 0.7817, 0.9774, 0.6677], ["P", 0.8361, 0.49, 0.951], ["O", 0.5007, 0.2906, 0.6637], ["O", 0.0275, 0.6622, 0.8724], ["O", 0.3236, 0.7001, 0.9622], ["O", 0.3279, 0.3681, 0.6745], ["O", 0.9689, 0.9952, 0.6318], ["P", 0.5773, 0.2311, 0.6461], ["O", 0.87, 0.9057, 0.9186], ["O", 0.9121, 0.935, 0.7255], ["O", 0.696, 0.3491, 0.6295], ["P", 0.1664, 0.3398, 0.8771], ["O", 0.2727, 0.4089, 0.9004], ["P", 0.0093, 0.3511, 0.6397], ["O", 0.1981, 0.6571, 0.6735], ["O", 0.1206, 0.9726, 0.7791], ["O", 0.2498, 0.384, 0.8482], ["O", 0.6334, 0.1646, 0.6675], ["O", 0.1076, 0.873, 0.8395], ["Ti", 0.0658, 0.0484, 0.751], ["O", 0.1303, 0.3225, 0.9644], ["O", 0.6097, 0.9484, 0.7096], ["O", 0.4495, 0.5261, 0.9605], ["Ti", 0.4535, 0.5315, 0.9233], ["O", 0.517, 0.9341, 0.8868], ["O", 0.1291, 0.596, 0.7272], ["Ti", 0.9969, 0.5013, 0.8951], ["O", 0.4187, 0.8698, 0.6634], ["O", 0.0538, 0.8937, 0.8884], ["P", 0.3942, 0.3444, 0.6502], ["O", 0.8448, 0.4868, 0.9192], ["O", 0.4618, 0.3617, 0.921], ["P", 0.7931, 0.6553, 0.8257], ["O", 0.2816, 0.839, 0.8127], ["O", 0.3284, 0.4234, 0.7976], ["O", 0.3773, 0.0244, 0.7079], ["O", 0.461, 0.9619, 0.9603], ["O", 0.3457, 0.8206, 0.7408], ["O", 0.5771, 0.9888, 0.7663], ["P", 0.5786, 0.8619, 0.7794], ["O", 0.0053, 0.1809, 0.9219], ["O", 0.6789, 0.9314, 0.8058], ["O", 0.8761, 0.2168, 0.6304]]}, "structure_after_r2scan": {"lattice_angstrom": [[9.567, 5.524, 0.0], [-9.567, 5.524, 0.0], [0.0, 0.0, 47.375]], "sites_fractional": [["Ga", 0.0005, 0.4985, 0.5897], ["Ga", 0.1701, 0.8297, 0.5924], ["Ga", 0.9989, 0.0019, 0.5924], ["Ga", 0.1675, 0.3311, 0.5918], ["Ga", 0.3342, 0.665, 0.5902], ["Ga", 0.3394, 0.1693, 0.5949], ["Ga", 0.5028, 0.4976, 0.5929], ["Ga", 0.6676, 0.8338, 0.5927], ["Ga", 0.5086, 0.0079, 0.5942], ["Ga", 0.6722, 0.337, 0.5903], ["Ga", 0.8385, 0.6694, 0.5916], ["Ga", 0.8364, 0.17, 0.5916], ["N", 0.1673, 0.6656, 0.5779], ["N", 0.3338, 0.998, 0.5799], ["N", 0.1668, 0.1642, 0.5792], ["N", 0.3359, 0.4982, 0.5792], ["N", 0.5009, 0.8329, 0.5787], ["N", 0.5026, 0.3324, 0.5785], ["N", 0.6685, 0.665, 0.579], ["N", 0.8325, 0.001, 0.5789], ["N", 0.6712, 0.1697, 0.5782], ["N", 0.8364, 0.5031, 0.5777], ["N", 0.0067, 0.8387, 0.5791], ["N", 0.0024, 0.333, 0.5767], ["Ga", 0.1668, 0.667, 0.5369], ["Ga", 0.3336, 0.0002, 0.5384], ["Ga", 0.1667, 0.1661, 0.538], ["Ga", 0.3336, 0.4993, 0.5377], ["Ga", 0.5008, 0.8341, 0.5377], ["Ga", 0.4996, 0.3328, 0.5377], ["Ga", 0.6665, 0.6661, 0.5378], ["Ga", 0.8332, 0.0003, 0.5376], ["Ga", 0.6671, 0.1665, 0.5374], ["Ga", 0.8334, 0.5004, 0.5369], ["Ga", 0.0015, 0.8347, 0.5377], ["Ga", 0.0002, 0.3328, 0.5367], ["N", 0.0, 0.5, 0.5239], ["N", 0.1667, 0.8333, 0.5239], ["N", 0.0, 0.0, 0.5239], ["N", 0.1667, 0.3333, 0.5239], ["N", 0.3333, 0.6667, 0.5239], ["N", 0.3333, 0.1667, 0.5239], ["N", 0.5, 0.5, 0.5239], ["N", 0.6667, 0.8333, 0.5239], ["N", 0.5, 0.0, 0.5239], ["N", 0.6667, 0.3333, 0.5239], ["N", 0.8333, 0.6667, 0.5239], ["N", 0.8333, 0.1667, 0.5239], ["Ga", 0.0, 0.5, 0.4826], ["Ga", 0.1667, 0.8333, 0.4826], ["Ga", 0.0, 0.0, 0.4826], ["Ga", 0.1667, 0.3333, 0.4826], ["Ga", 0.3333, 0.6667, 0.4826], ["Ga", 0.3333, 0.1667, 0.4826], ["Ga", 0.5, 0.5, 0.4826], ["Ga", 0.6667, 0.8333, 0.4826], ["Ga", 0.5, 0.0, 0.4826], ["Ga", 0.6667, 0.3333, 0.4826], ["Ga", 0.8333, 0.6667, 0.4826], ["Ga", 0.8333, 0.1667, 0.4826], ["N", 0.1667, 0.6667, 0.4691], ["N", 0.3333, 1.0, 0.4691], ["N", 0.1667, 0.1667, 0.4691], ["N", 0.3333, 0.5, 0.4691], ["N", 0.5, 0.8333, 0.4691], ["N", 0.5, 0.3333, 0.4691], ["N", 0.6667, 0.6667, 0.4691], ["N", 0.8333, 1.0, 0.4691], ["N", 0.6667, 0.1667, 0.4691], ["N", 0.8333, 0.5, 0.4691], ["N", 0.0, 0.8333, 0.4691], ["N", 1.0, 0.3333, 0.4691], ["Ga", 0.1667, 0.6667, 0.4278], ["Ga", 0.3333, 1.0, 0.4278], ["Ga", 0.1667, 0.1667, 0.4278], ["Ga", 0.3333, 0.5, 0.4278], ["Ga", 0.5, 0.8333, 0.4278], ["Ga", 0.5, 0.3333, 0.4278], ["Ga", 0.6667, 0.6667, 0.4278], ["Ga", 0.8333, 1.0, 0.4278], ["Ga", 0.6667, 0.1667, 0.4278], ["Ga", 0.8333, 0.5, 0.4278], ["Ga", 0.0, 0.8333, 0.4278], ["Ga", 1.0, 0.3333, 0.4278], ["N", 0.0, 0.5, 0.4143], ["N", 0.1667, 0.8333, 0.4143], ["N", 0.0, 0.0, 0.4143], ["N", 0.1667, 0.3333, 0.4143], ["N", 0.3333, 0.6667, 0.4143], ["N", 0.3333, 0.1667, 0.4143], ["N", 0.5, 0.5, 0.4143], ["N", 0.6667, 0.8333, 0.4143], ["N", 0.5, 0.0, 0.4143], ["N", 0.6667, 0.3333, 0.4143], ["N", 0.8333, 0.6667, 0.4143], ["N", 0.8333, 0.1667, 0.4143], ["Ga", 0.0, 0.5, 0.373], ["Ga", 0.1667, 0.8333, 0.373], ["Ga", 0.0, 0.0, 0.373], ["Ga", 0.1667, 0.3333, 0.373], ["Ga", 0.3333, 0.6667, 0.373], ["Ga", 0.3333, 0.1667, 0.373], ["Ga", 0.5, 0.5, 0.373], ["Ga", 0.6667, 0.8333, 0.373], ["Ga", 0.5, 0.0, 0.373], ["Ga", 0.6667, 0.3333, 0.373], ["Ga", 0.8333, 0.6667, 0.373], ["Ga", 0.8333, 0.1667, 0.373], ["N", 0.1667, 0.6667, 0.3594], ["N", 0.3333, 1.0, 0.3594], ["N", 0.1667, 0.1667, 0.3594], ["N", 0.3333, 0.5, 0.3594], ["N", 0.5, 0.8333, 0.3594], ["N", 0.5, 0.3333, 0.3594], ["N", 0.6667, 0.6667, 0.3594], ["N", 0.8333, 1.0, 0.3594], ["N", 0.6667, 0.1667, 0.3594], ["N", 0.8333, 0.5, 0.3594], ["N", 0.0, 0.8333, 0.3594], ["N", 1.0, 0.3333, 0.3594], ["H", 0.3333, 1.0, 0.3379], ["H", 0.1667, 0.1667, 0.3379], ["H", 0.3333, 0.5, 0.3379], ["H", 0.5, 0.8333, 0.3379], ["H", 0.6667, 0.6667, 0.3379], ["H", 0.6667, 0.1667, 0.3379], ["H", 0.8333, 0.5, 0.3379], ["H", 0.0, 0.8333, 0.3379], ["H", 1.0, 0.3333, 0.3379], ["Ga", 0.996, 0.4994, 0.0022], ["Ga", 0.165, 0.8333, 0.0007], ["Ga", 0.9999, 0.0038, 0.0011], ["Ga", 0.1647, 0.3347, 0.0021], ["Ga", 0.3309, 0.6671, 0.0005], ["Ga", 0.3355, 0.17, 0.9998], ["Ga", 0.4942, 0.5028, 0.9975], ["Ga", 0.6719, 0.833, 0.9998], ["Ga", 0.4962, 0.9969, 0.9997], ["Ga", 0.6669, 0.3367, 0.0004], ["Ga", 0.8287, 0.6621, 0.9989], ["Ga", 0.8343, 0.1683, 0.0017], ["N", 0.1647, 0.6672, 0.0142], ["N", 0.3329, 0.0017, 0.0135], ["N", 0.1703, 0.1689, 0.0143], ["N", 0.3306, 0.502, 0.0136], ["N", 0.5031, 0.8332, 0.0127], ["N", 0.5004, 0.3391, 0.0126], ["N", 0.6632, 0.6625, 0.013], ["N", 0.8327, 0.0006, 0.0147], ["N", 0.663, 0.1647, 0.0122], ["N", 0.8307, 0.5006, 0.0155], ["N", 0.997, 0.8332, 0.0118], ["N", 0.9984, 0.3348, 0.0153], ["Ga", 0.1663, 0.6665, 0.0551], ["Ga", 0.3335, 0.0007, 0.0547], ["Ga", 0.1677, 0.167, 0.0551], ["Ga", 0.3336, 0.5005, 0.0548], ["Ga", 0.5011, 0.8335, 0.0544], ["Ga", 0.5003, 0.3351, 0.0542], ["Ga", 0.666, 0.6652, 0.0542], ["Ga", 0.833, 0.9997, 0.0553], ["Ga", 0.666, 0.1665, 0.0544], ["Ga", 0.8329, 0.5004, 0.0555], ["Ga", 0.999, 0.8327, 0.0542], ["Ga", 0.9999, 0.3338, 0.0557], ["N", 0.0, 0.5, 0.0683], ["N", 0.1667, 0.8333, 0.0683], ["N", 0.0, 0.0, 0.0683], ["N", 0.1667, 0.3333, 0.0683], ["N", 0.3333, 0.6667, 0.0683], ["N", 0.3333, 0.1667, 0.0683], ["N", 0.5, 0.5, 0.0683], ["N", 0.6667, 0.8333, 0.0683], ["N", 0.5, 0.0, 0.0683], ["N", 0.6667, 0.3333, 0.0683], ["N", 0.8333, 0.6667, 0.0683], ["N", 0.8333, 0.1667, 0.0683], ["Ga", 0.0, 0.5, 0.1096], ["Ga", 0.1667, 0.8333, 0.1096], ["Ga", 0.0, 0.0, 0.1096], ["Ga", 0.1667, 0.3333, 0.1096], ["Ga", 0.3333, 0.6667, 0.1096], ["Ga", 0.3333, 0.1667, 0.1096], ["Ga", 0.5, 0.5, 0.1096], ["Ga", 0.6667, 0.8333, 0.1096], ["Ga", 0.5, 0.0, 0.1096], ["Ga", 0.6667, 0.3333, 0.1096], ["Ga", 0.8333, 0.6667, 0.1096], ["Ga", 0.8333, 0.1667, 0.1096], ["N", 0.1667, 0.6667, 0.1232], ["N", 0.3333, 1.0, 0.1232], ["N", 0.1667, 0.1667, 0.1232], ["N", 0.3333, 0.5, 0.1232], ["N", 0.5, 0.8333, 0.1232], ["N", 0.5, 0.3333, 0.1232], ["N", 0.6667, 0.6667, 0.1232], ["N", 0.8333, 1.0, 0.1232], ["N", 0.6667, 0.1667, 0.1232], ["N", 0.8333, 0.5, 0.1232], ["N", 0.0, 0.8333, 0.1232], ["N", 1.0, 0.3333, 0.1232], ["Ga", 0.1667, 0.6667, 0.1645], ["Ga", 0.3333, 1.0, 0.1645], ["Ga", 0.1667, 0.1667, 0.1645], ["Ga", 0.3333, 0.5, 0.1645], ["Ga", 0.5, 0.8333, 0.1645], ["Ga", 0.5, 0.3333, 0.1645], ["Ga", 0.6667, 0.6667, 0.1645], ["Ga", 0.8333, 1.0, 0.1645], ["Ga", 0.6667, 0.1667, 0.1645], ["Ga", 0.8333, 0.5, 0.1645], ["Ga", 0.0, 0.8333, 0.1645], ["Ga", 1.0, 0.3333, 0.1645], ["N", 0.0, 0.5, 0.178], ["N", 0.1667, 0.8333, 0.178], ["N", 0.0, 0.0, 0.178], ["N", 0.1667, 0.3333, 0.178], ["N", 0.3333, 0.6667, 0.178], ["N", 0.3333, 0.1667, 0.178], ["N", 0.5, 0.5, 0.178], ["N", 0.6667, 0.8333, 0.178], ["N", 0.5, 0.0, 0.178], ["N", 0.6667, 0.3333, 0.178], ["N", 0.8333, 0.6667, 0.178], ["N", 0.8333, 0.1667, 0.178], ["Ga", 0.0, 0.5, 0.2193], ["Ga", 0.1667, 0.8333, 0.2193], ["Ga", 0.0, 0.0, 0.2193], ["Ga", 0.1667, 0.3333, 0.2193], ["Ga", 0.3333, 0.6667, 0.2193], ["Ga", 0.3333, 0.1667, 0.2193], ["Ga", 0.5, 0.5, 0.2193], ["Ga", 0.6667, 0.8333, 0.2193], ["Ga", 0.5, 0.0, 0.2193], ["Ga", 0.6667, 0.3333, 0.2193], ["Ga", 0.8333, 0.6667, 0.2193], ["Ga", 0.8333, 0.1667, 0.2193], ["N", 0.1667, 0.6667, 0.2328], ["N", 0.3333, 1.0, 0.2328], ["N", 0.1667, 0.1667, 0.2328], ["N", 0.3333, 0.5, 0.2328], ["N", 0.5, 0.8333, 0.2328], ["N", 0.5, 0.3333, 0.2328], ["N", 0.6667, 0.6667, 0.2328], ["N", 0.8333, 1.0, 0.2328], ["N", 0.6667, 0.1667, 0.2328], ["N", 0.8333, 0.5, 0.2328], ["N", 0.0, 0.8333, 0.2328], ["N", 1.0, 0.3333, 0.2328], ["H", 0.3333, 1.0, 0.2543], ["H", 0.1667, 0.1667, 0.2543], ["H", 0.3333, 0.5, 0.2543], ["H", 0.5, 0.8333, 0.2543], ["H", 0.6667, 0.6667, 0.2543], ["H", 0.6667, 0.1667, 0.2543], ["H", 0.8333, 0.5, 0.2543], ["H", 0.0, 0.8333, 0.2543], ["H", 1.0, 0.3333, 0.2543], ["O", 0.194, 0.802, 0.6336], ["Ti", 0.6101, 0.9853, 0.6616], ["O", 0.7508, 0.1993, 0.9021], ["O", 0.1116, 0.5449, 0.9164], ["O", 0.6928, 0.4853, 0.8311], ["O", 0.8608, 0.309, 0.7655], ["O", 0.4759, 0.1412, 0.919], ["O", 0.0038, 0.4792, 0.6284], ["O", 0.5027, 0.4806, 0.6317], ["O", 0.1568, 0.9268, 0.6775], ["O", 0.4706, 0.1206, 0.6253], ["O", 0.863, 0.3861, 0.7155], ["O", 0.5065, 0.7509, 0.8436], ["P", 0.3192, 0.8261, 0.9509], ["O", 0.8473, 0.714, 0.8579], ["Ti", 0.3301, 0.7246, 0.8275], ["O", 0.1012, 0.1641, 0.8755], ["O", 0.3315, 0.6743, 0.6292], ["P", 0.6619, 0.8267, 0.8362], ["O", 0.9379, 0.605, 0.682], ["O", 0.3087, 0.8238, 0.9182], ["O", 0.056, 0.2933, 0.8087], ["O", 0.9631, 0.49, 0.9642], ["O", 0.7348, 0.8216, 0.9644], ["Ti", 0.5016, 0.9951, 0.7317], ["Ti", 0.0921, 0.815, 0.8014], ["P", 0.2128, 0.9633, 0.707], ["O", 0.8971, 0.6939, 0.8065], ["O", 0.8723, 0.8168, 0.6698], ["O", 0.6992, 0.3548, 0.9619], ["O", 0.8813, 0.0346, 0.7719], ["P", 0.3863, 0.7846, 0.893], ["P", 0.1791, 0.7302, 0.7426], ["O", 0.4306, 0.7416, 0.7914], ["P", 0.006, 0.7715, 0.866], ["O", 0.2363, 0.1185, 0.9184], ["O", 0.7656, 0.9158, 0.8568], ["Ti", 0.9963, 0.7551, 0.6591], ["O", 0.7147, 0.8, 0.6292], ["P", 0.8329, 0.8985, 0.649], ["O", 0.0435, 0.36, 0.8744], ["Ti", 0.7632, 0.9575, 0.7367], ["O", 0.0212, 0.0564, 0.9636], ["P", 0.3901, 0.2042, 0.9296], ["O", 0.638, 0.1914, 0.7347], ["O", 0.9119, 0.6866, 0.6274], ["O", 0.6556, 0.927, 0.9286], ["P", 0.2111, 0.4077, 0.8161], ["O", 0.1945, 0.8371, 0.9618], ["Ti", 0.9716, 0.2239, 0.7744], ["O", 0.1104, 0.2244, 0.7552], ["Ti", 0.0533, 0.0404, 0.905], ["O", 0.8681, 0.169, 0.9634], ["O", 0.1786, 0.0624, 0.7225], ["Ti", 0.0232, 0.5146, 0.6935], ["O", 0.8277, 0.618, 0.961], ["O", 0.3052, 0.2348, 0.6289], ["O", 0.6879, 0.7102, 0.8217], ["O", 0.4127, 0.6761, 0.9058], ["P", 0.2827, 0.7467, 0.6498], ["O", 0.2893, 0.7351, 0.8676], ["O", 0.3761, 0.1948, 0.962], ["O", 0.1988, 0.5413, 0.8217], ["Ti", 0.609, 0.0683, 0.9147], ["P", 0.7227, 0.8361, 0.932], ["O", 0.8452, 0.1555, 0.728], ["P", 0.0067, 0.1823, 0.953], ["O", 0.135, 0.3469, 0.6298], ["O", 0.6346, 0.6842, 0.9202], ["O", 0.6405, 0.7994, 0.7598], ["O", 0.1302, 0.8184, 0.7239], ["P", 0.798, 0.2634, 0.7356], ["O", 0.1009, 0.7036, 0.7701], ["O", 0.6105, 0.9811, 0.6253], ["O", 0.0061, 0.3622, 0.6724], ["O", 0.7758, 0.9746, 0.6674], ["P", 0.8336, 0.4869, 0.9509], ["O", 0.4989, 0.2927, 0.6636], ["O", 0.0149, 0.6421, 0.8725], ["O", 0.3203, 0.697, 0.9621], ["O", 0.3336, 0.3803, 0.6738], ["O", 0.966, 0.9949, 0.6319], ["P", 0.5734, 0.23, 0.6462], ["O", 0.8667, 0.9017, 0.9185], ["O", 0.8973, 0.9285, 0.7267], ["O", 0.694, 0.3464, 0.6297], ["P", 0.1618, 0.3276, 0.8761], ["O", 0.2701, 0.4014, 0.8986], ["P", 0.005, 0.3488, 0.64], ["O", 0.1895, 0.6501, 0.6729], ["O", 0.1005, 0.9558, 0.7799], ["O", 0.2417, 0.3684, 0.8466], ["O", 0.6252, 0.1603, 0.6677], ["O", 0.0907, 0.8557, 0.8406], ["Ti", 0.0505, 0.0375, 0.7519], ["O", 0.1334, 0.3186, 0.9637], ["O", 0.6012, 0.9434, 0.7114], ["O", 0.4489, 0.5239, 0.9601], ["Ti", 0.45, 0.5287, 0.923], ["O", 0.5083, 0.9299, 0.886], ["O", 0.1297, 0.5917, 0.7274], ["Ti", 0.9837, 0.4785, 0.8947], ["O", 0.4128, 0.8646, 0.6645], ["O", 0.0466, 0.8755, 0.89], ["P", 0.399, 0.3528, 0.6499], ["O", 0.8398, 0.4798, 0.9192], ["O", 0.4592, 0.3589, 0.9205], ["P", 0.7765, 0.6359, 0.8286], ["O", 0.2624, 0.8251, 0.8128], ["O", 0.3173, 0.4235, 0.796], ["O", 0.3696, 0.0174, 0.7094], ["O", 0.4588, 0.9588, 0.9601], ["O", 0.3369, 0.8191, 0.7442], ["O", 0.5836, 0.9818, 0.7673], ["P", 0.5722, 0.8501, 0.7815], ["O", 0.0085, 0.1768, 0.9213], ["O", 0.6703, 0.9145, 0.8081], ["O", 0.8725, 0.2143, 0.6304]]}, "definitions": "The barrier for holes is the channel's valence edge less the insulator's, and that for electrons is the insulator's conduction edge less the channel's. By our own rule, the glass's valence edge passes over one filled level for every 20 anions, which in oxides usually puts it 0.2 to 0.7 eV under the highest, and with nitrogen can put it further. Its conduction edge passes over up to as many empty levels that are spread over fewer than ten atoms.", "run_times": ["r²SCAN and HSE06 on the channel's crystal (4 atoms): 11 s on 16 vCPUs (Intel Xeon).", "melt, quench and vibrations of the glass with PET-MAD, 6 runs (109 atoms): 1,399 to 1,584 s each on 4 vCPUs (AMD EPYC, Intel Xeon).", "r²SCAN relaxation of the glass in the DFT code, 6 runs (109 atoms): 301 to 1,093 s each on 16 vCPUs (AMD EPYC, Intel Xeon).", "levels of the glass in the DFT code, once with HSE06 and twice with dielectric-dependent PBE0, 6 runs (109 atoms): 375 to 1,435 s each on 16 vCPUs (AMD EPYC, Intel Xeon).", "melt and quench of the insulator on the channel with PET-MAD, 10 runs (286 atoms): 1,087 to 2,784 s each on 16 vCPUs (AMD EPYC, Intel Xeon).", "r²SCAN relaxation of the stack in the DFT code, 10 runs (376 atoms): 444 to 765 s each on 16 vCPUs (AMD EPYC, Intel Xeon)."]}